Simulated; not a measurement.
{"formula": "Ba2MgFe2B2P4O18", "space_group": "P-1", "property": "orbital make-up of the electronic states", "method": {"name": "r²SCAN+U (U = 2.5 eV on Fe), with Löwdin's projections of the states", "program": "our DFT code", "known_error": "In our tests on eleven compounds of Cr to Ni, VASP's U, which acts on other orbitals than our DFT code's, gave the d states 1 to 9 points more of the valence edge, in one made the lowest empty state another band's, and moved the d states' centre up by up to 0.4 eV and the anion's p down by up to 0.6 in the five where those were compared, while another choice of orbitals often changes a share by 10 to 60% of itself."}, "notes": ["Our DFT code projects the states on free atoms' orbitals, made orthogonal by Löwdin's method, and our own script averages over energy, so counts and shares are approximate.", "A shell's centre is the mean energy of the middle 80% of its filled states, over all its element's atoms, and its marks are the means around their 10% and 90% points. Its count includes its share of the bonds, so a formally empty shell has one too.", "Energies are from the valence-band top, and states are counted down to −12 eV, or −17 for Ba 5p. A shell may have gaps between its marks, so its centre is a mean and needn't be a level. Weight in a distant band can pull a mark far out, and the centre too.", "The U lowers the filled states of the shell that it acts on and raises the empty ones, so these figures depend on its size.", "The shares of the highest filled and the lowest empty state are means over any states that are degenerate with them. Those within 0.3 eV can differ, since a flatter band nearby can outweigh that state.", "The rest of the states lies in shells that aren't named, such as most elements' outer s, or in no orbital, as between the atoms. Most metals' empty p shells aren't projected on, so their neighbours' counts and shares take in part of that weight.", "The empty d shell of Ba is projected on for the shares, and not for the counts.", "The d shell of Ba is wide enough to take in part of the neighbours' states, so its weight in the filled states can be too high.", "These states are calculated without spin–orbit coupling, which would split Ba 5p.", "The remaining notes are on the crystal's structure and ground state.", "In our tests on oxides, the gap in r²SCAN with a U missed measured ones by 0.5 eV on average, and was about as often too wide as too narrow.", "r²SCAN+U can choose the wrong magnetic order, or give one to a crystal that really has none."], "caution": "Some of these results are doubtful; see the notes after them.", "values": {"filled_shells": {"Ba 5p": {"electrons_per_atom": 6.0, "centre_eV": -12.27, "lower_mark_eV": -12.4, "upper_mark_eV": -10.8}, "Fe 3d": {"electrons_per_atom": 6.2, "centre_eV": -3.13, "lower_mark_eV": -6.0, "upper_mark_eV": -0.3}, "B 2p": {"electrons_per_atom": 1.1, "centre_eV": -7.92, "lower_mark_eV": -10.8, "upper_mark_eV": -4.7}, "P 3p": {"electrons_per_atom": 1.1, "centre_eV": -7.16, "lower_mark_eV": -9.5, "upper_mark_eV": -4.5}, "O 2p": {"electrons_per_atom": 5.0, "centre_eV": -4.78, "lower_mark_eV": -8.5, "upper_mark_eV": -2.5}}, "shares_within_0.3_eV_of_the_valence_band_top_percent": {"Fe 3d": 93, "O 2p": 6, "the rest": 1}, "shares_within_0.3_eV_of_the_conduction_band_bottom_percent": {"Fe 3d": 91, "O 2p": 3, "Ba 5d": 1, "P 3p": 1, "the rest": 4}, "shares_of_the_highest_filled_state_percent": {"Fe 3d": 91, "O 2p": 8, "the rest": 1}, "shares_of_the_lowest_empty_state_percent": {"Fe 3d": 92, "O 2p": 2, "Ba 5d": 2, "P 3p": 1, "the rest": 3}}, "structure": {"cell": {"a": 5.358, "b": 8.111, "c": 8.244, "alpha": 89.76, "beta": 87.91, "gamma": 80.5}, "sites": [["Ba", "2i", 0.2207, 0.6193, 0.3123], ["Mg", "1a", 0, 0, 0], ["Fe", "2i", 0.2411, 0.698, 0.7901], ["B", "2i", 0.3886, 0.041, 0.7421], ["P", "2i", 0.2786, 0.3108, 0.9415], ["P", "2i", 0.2973, 0.2029, 0.4365], ["O", "2i", 0.0276, 0.2448, 0.978], ["O", "2i", 0.0516, 0.3104, 0.3874], ["O", "2i", 0.2295, 0.4483, 0.8112], ["O", "2i", 0.2345, 0.9396, 0.8175], ["O", "2i", 0.2407, 0.1448, 0.6125], ["O", "2i", 0.3642, 0.044, 0.3287], ["O", "2i", 0.3939, 0.3671, 0.0909], ["O", "2i", 0.4727, 0.1648, 0.8579], ["O", "2i", 0.4872, 0.6947, 0.5679]], "relaxed_in": "r²SCAN+U (U = 2.5 eV on Fe)", "starting_structure": "a calculated one from the Alexandria database"}, "ground_state": {"method": "r²SCAN+U", "program": "our DFT code", "energy_above_hull_meV_per_atom": 22, "magnetic_order": "antiferromagnetic"}, "notes_on_the_results": {"notes": ["What a shell has below the lowest energy that is counted, as in the 2s bands of N, O and F, is left out, so its count can be short. That limit may run through a band here, so the marks and centres of B 2p may depend on it.", "The highest energy at which Ba 5p holds most of the states is −12.14 eV, and the next band begins 0.30 eV above that.", "The remaining notes are on the crystal's structure and ground state.", "Another structure of this formula, one from the Materials Project in space group P1, lies 12 meV per atom below the crystal.", "The electrons with a U may settle in several states, and this is the lowest that a search found in this cell."]}, "run_times": {"this_property": ["Our DFT code, r²SCAN+U single point with density of states, 2 runs (29 atoms, 60 k-points, 539-point k-mesh for the density of states, spin-polarised): 8.3 to 12 min each on 16 vCPUs (AMD EPYC).", "Of these, the runs added for the analysis of the shells (methods run: r²SCAN+U) used 2.2 vCPU-hours.", "Of these, the runs added for the analysis of the band edges (methods run: r²SCAN+U) used 3.2 vCPU-hours.", "A calculation may also rest on runs that weren't added for it."]}}